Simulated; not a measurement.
{"title": "First ligand exchange, on α-cristobalite SiO₂(101) with 4.9 single silanols per nm²: Fe(acac)₃ binds at O–H and loses acac as Hacac", "sort": "first ligand exchange", "process": "Steps of this sort occur in a precursor's half-cycle of atomic layer deposition. These molecules and this surface are one of many combinations that were calculated for comparison, and need not be a working process.", "equation": "O–H* + Fe(acac)₃ → O–Fe(acac)₂* + Hacac", "notation": "A star marks what is bound to the surface. acac is acetylacetonato.", "surface": "α-cristobalite SiO₂(101) with 4.9 single silanols per nm²", "molecules": ["Fe(acac)₃, tris(acetylacetonato)iron", "Hacac, acetylacetone (enol)"], "series": [{"series": "on α-cristobalite SiO₂(101) with 4.9 single silanols per nm²: M(acac)₃ binds at O–H and loses acac as Hacac", "what_changes": "the central atom M", "here": "Fe"}], "method": {"slab": "The slab was cut from the bulk crystal, with two sheets of tetrahedra. Its lowest layers are held at the bulk's places, and their cut bonds are capped with H. Its top was annealed with the learned potential PET-MAD-S 1.6, and r²SCAN+rVV10 then chose among several forms. The cell has r²SCAN+rVV10's own lattice constants. For this record DFT relaxed all but the 40 held atoms of the slab's 112 (Si₃₂H₁₆O₆₄), in a periodic cell of 12.86 by 12.86 Å at 99° (1.63 nm²) that is 27.5 Å high.", "dft": "Plane-wave PAW DFT in our DFT code, with a cutoff of 540 eV (around which the plane waves fade out), the Γ point alone, Gaussian smearing of 0.01 eV and a dipole correction. Each gas is one molecule in a box, at the same cutoff. Structures were converged on r²SCAN+rVV10's own forces, to 0.03 eV/Å unless a doubt says otherwise, by our optimiser, in which a learned potential only chooses the next point. Each energy is then a single point with a search for lower electronic states, magnetic ones included. The values in HSE06-D3(BJ), rev-vdW-DF2, RPBE and ωB97M-V are such single points on r²SCAN+rVV10's structures, and not those methods' own minima or saddles. RPBE has no dispersion term, so can put a state that dispersion binds, as it does a large adsorbed molecule, far too high.", "search": "Paths were searched with the potential PET-MAD (PET-MAD-S 1.6, learned from r²SCAN without spin), with D3(BJ) added. From 16 choices of reacting atoms it relaxed 266 poses with the bonds half made, tried to climb from 37 of them to saddles, and drove the bonds from 20 other starts, and found 22 paths, repeats included. The choices were of these sorts: at an OH bonded to one Si, with that group's own hydrogen; at an OH bonded to one Si, with the proton of a neighbour, an OH bonded to one Si; at an OH bonded to one Si, with that group's own hydrogen, from a start that also touches an OH bonded to one Si. A second learned potential made 190 further searches for saddles and relaxed 200 poses of the adsorbed gas. The path that is given began as the second potential's proposal. 4 of the lowest paths were then tried in DFT. The record gives one that runs downhill from the gas if there is one, and otherwise the lowest, preferring those without side reactions. A lower path, or another reaction altogether, may exist. Any barrier between the gas and the path's start wasn't searched for in DFT."}, "known_errors": ["This sort of step missed our check against measurements. Against 4 measured apparent activation energies, of silanes with silica's OH and of water with Al–CH₃, with zero-point terms added, r²SCAN+rVV10 was off by 0.27 eV on average (31% of their mean size), and too low in 2. On the same structures the error was 0.26 eV (30%) in HSE06-D3(BJ), 0.28 eV (33%) in rev-vdW-DF2, 0.48 eV (56%) in RPBE. Of 5 differences over 0.3 eV between those cases, r²SCAN+rVV10 had the right sign in 3, and was off by 0.45 eV (55%) on average. One reference was measured in supercritical CO₂, and one is our slope through two measured rates. No barrier of a metal precursor, or on a nitride, was checked. As a rough test of energies, one molecule's ligand exchanges in r²SCAN+rVV10 released this share of a whole cycle's measured heat, which includes the film's condensation: 72% for Al₂O₃.", "In 97 random steps of this kind, searched with one potential, a second search with twice the tries found a path more than 0.1 eV lower, or one with no barrier, in 16, where barriers averaged 0.9 eV. Three slower ones hadn't ended, and neither search can find a mechanism that wasn't among its routes.", "On our structures, mostly of non-metals, VASP's single points repeated 133 of r²SCAN+rVV10's barriers to 0.008 eV on average (1% of their mean size), and 159 reaction energies to 0.012 eV (1%). A finer k-mesh moved such values by under 0.01 eV on average (under 1%), and by 0.17 eV at most.", "Energies are electronic ones, extrapolated to no smearing, with no zero-point, thermal or entropy terms and no spin–orbit coupling. They hold for this slab and coverage, and the slab's size wasn't varied for this case."], "doubts": ["Some of these results are doubtful; see the notes after them."], "reacting_bonds": {"site_and_mechanism": "at an OH bonded to one Si, with that group's own hydrogen", "bonds_to_form": ["H109–O130", "Fe113–O105"], "bonds_to_break": ["O105–H109"], "bonds_free_to_break_or_stay": ["Fe113–O130", "Fe113–O134"]}, "outcome": "No saddle was found. The path rose to a shallow minimum 0.05 eV above its start. So as far as it was followed, the step needs only the rise to the products apart. The rest of the way to the gas wasn't calculated.", "values": [{"quantity": "rise with no saddle", "definition": "The energy of the products apart less that of the adsorbed complex. r²SCAN+rVV10 found no saddle on the way. The other methods didn't test for one.", "eV": {"r²SCAN+rVV10": 0.86, "HSE06-D3(BJ)": 0.62, "rev-vdW-DF2": 0.61, "RPBE": -0.14, "ωB97M-V": 0.92}, "agreement": "The slab's 4 methods with dispersion span 0.31 eV, or 36% of r²SCAN+rVV10's value. RPBE, without dispersion, has the opposite sign to r²SCAN+rVV10."}, {"quantity": "largest rise", "definition": "Each method's own largest rise from one state to a later one, between the reactants and the products, among the states that it calculated. In r²SCAN+rVV10 it's from the adsorbed complex to the products apart.", "eV": {"r²SCAN+rVV10": 0.86, "HSE06-D3(BJ)": 0.62, "rev-vdW-DF2": 0.61, "RPBE": 0.8, "ωB97M-V": 0.92}, "agreement": "The slab's 4 methods with dispersion span 0.31 eV, or 36% of r²SCAN+rVV10's value."}, {"quantity": "adsorption energy", "definition": "The energy of the adsorbed complex less that of the reactants apart. It's negative where the gas binds, before it reacts. Only places near the reacting sites were searched.", "eV": {"r²SCAN+rVV10": -1.39, "HSE06-D3(BJ)": -1.39, "rev-vdW-DF2": -1.21, "RPBE": 0.19, "ωB97M-V": -1.4}, "agreement": "The slab's 4 methods with dispersion agree on the sign, and span 0.19 eV, or 14% of r²SCAN+rVV10's value. RPBE, without dispersion, has the opposite sign to r²SCAN+rVV10."}, {"quantity": "reaction energy", "definition": "The energy of the products apart less that of the reactants apart. It's negative where the step releases energy. The surface after was relaxed from this path's end, and may not be in its lowest form.", "eV": {"r²SCAN+rVV10": -0.53, "HSE06-D3(BJ)": -0.77, "rev-vdW-DF2": -0.59, "RPBE": 0.05, "ωB97M-V": -0.49}, "agreement": "The slab's 4 methods with dispersion agree on the sign, and span 0.28 eV, or 53% of r²SCAN+rVV10's value. RPBE, without dispersion, has the opposite sign to r²SCAN+rVV10."}, {"quantity": "reaction energy to the lowest product found", "definition": "The same equation's energy, to the lowest product of a separate search over sites and conformers, which a learned potential proposed and DFT relaxed. No path to that product was calculated. This case's series take this value. Its route or site, before it relaxed: at an OH bonded to one Si, with that group's own hydrogen, from a start that also touches an OH bonded to one Si. In it O98 is bonded to Si74 and Fe113; O105 is bonded to H109 and Si81; Fe113 is bonded to O98, O148, O130, O134 and O144. It's the lower of the two in r²SCAN+rVV10, but in RPBE the product of the plain reaction energy lies lower.", "eV": {"r²SCAN+rVV10": -0.81, "HSE06-D3(BJ)": -0.97, "rev-vdW-DF2": -0.77, "RPBE": 0.29, "ωB97M-V": -0.8}, "agreement": "The slab's 4 methods with dispersion agree on the sign, and span 0.20 eV, or 25% of r²SCAN+rVV10's value. RPBE, without dispersion, has the opposite sign to r²SCAN+rVV10."}, {"quantity": "reaction energy before anything leaves", "definition": "The energy of the path's end less that of the reactants apart.", "eV": {"r²SCAN+rVV10": -1.26, "HSE06-D3(BJ)": -1.37, "rev-vdW-DF2": -1.11, "RPBE": 0.74, "ωB97M-V": -1.28}, "agreement": "The slab's 4 methods with dispersion agree on the sign, and span 0.26 eV, or 21% of r²SCAN+rVV10's value. RPBE, without dispersion, has the opposite sign to r²SCAN+rVV10."}, {"quantity": "desorption energy of what leaves", "definition": "The energy of the products apart less that of the path's end. It includes the surface's relaxation afterwards, and no barrier to it was searched for.", "eV": {"r²SCAN+rVV10": 0.73, "HSE06-D3(BJ)": 0.6, "rev-vdW-DF2": 0.51, "RPBE": -0.69, "ωB97M-V": 0.79}, "agreement": "The slab's 4 methods with dispersion agree on the sign, and span 0.28 eV, or 38% of r²SCAN+rVV10's value. RPBE, without dispersion, has the opposite sign to r²SCAN+rVV10."}], "notes": ["HSE06-D3(BJ)'s values are less sure, since the program warned of the arriving gas, the path's start, the path's end and the adsorbed complex (dispersion reference change)."], "states": {"about": "All of these are r²SCAN+rVV10's, unless a key names another method. An atom's number is its place in the cell, and a bonded neighbour is any atom within about 1.3 times the sum of the covalent radii, which at a saddle can be a mere contact. Energies count from the surface before the step, with any arriving gas far away. Stiff vibrations are the harmonic ones above 1300 cm⁻¹, of the atoms around the reacting bonds alone. Atoms' moments are Hirshfeld's. A slab's gap and edges are those of the whole thin slab at its k-points, surface states and underside included, so they aren't the material's own. Where a molecule has no bound empty level, its LUMO is a state of its box. The dipole is the whole cell's, and is positive where its positive end is on top.", "in_order": [{"state": "the surface before the step", "is": "a minimum", "lengths_Å": {"O105–H109": 0.96}, "stiff_vibrations_per_cm": [3799], "bonded_neighbours_Å": {"O105": "H109 0.96, Si81 1.63", "H109": "O105 0.96"}, "bader_charges_e": {"O105": -1.45, "H109": 0.62}, "gap_eV": {"r²SCAN+rVV10": 6.72, "HSE06-D3(BJ)": 7.77}, "band_edges_from_the_vacuum_eV": {"r²SCAN+rVV10": {"highest_filled": -8.31, "lowest_empty": -1.59}, "HSE06-D3(BJ)": {"highest_filled": -9.17, "lowest_empty": -1.4}}, "dipole_e_Å": -0.08}, {"state": "the arriving gas", "is": "a molecule of FeC₁₅H₂₁O₆", "lengths_Å": {"Fe113–O130": 1.99, "Fe113–O134": 2.02}, "stiff_vibrations_per_cm": [1415, 1563], "bonded_neighbours_Å": {"Fe113": "O144 1.99, O130 1.99, O148 1.99, O116 2.01, O120 2.01, O134 2.02", "O130": "C129 1.27, Fe113 1.99", "O134": "C132 1.27, Fe113 2.02"}, "bader_charges_e": {"Fe113": 1.94, "O130": -1.21, "O134": -1.22}, "moments_muB": {"molecule": 5.0, "Fe113": 4.11, "O116": 0.12, "O144": 0.12, "O130": 0.12}, "homo_lumo_gap_eV": {"r²SCAN+rVV10": 1.75, "HSE06-D3(BJ)": 3.36}}, {"state": "the adsorbed complex", "is": "a minimum off the path, the lowest that was found with the gas whole, which may lie at another site", "energy_eV": -1.39, "lengths_Å": {"Fe113–O130": 1.98, "Fe113–O134": 2.02, "O134–H102": 1.74, "O144–H110": 1.82}, "stiff_vibrations_per_cm": [1384, 1539, 3684], "bonded_neighbours_Å": {"H102": "O98 0.98", "H110": "O106 0.98", "Fe113": "O120 1.98, O130 1.98, O148 1.99, O144 2.02, O134 2.02, O116 2.03", "O130": "C129 1.27, Fe113 1.98", "O134": "C132 1.28, Fe113 2.02", "O144": "C143 1.28, Fe113 2.02"}, "bader_charges_e": {"H102": 0.67, "H110": 0.65, "Fe113": 1.93, "O130": -1.21, "O134": -1.23, "O144": -1.23, "sum over the atoms from the gas": 0.07}, "moments_muB": {"cell": 5.0, "Fe113": 4.11, "O120": 0.13, "O130": 0.13, "O148": 0.12}, "gap_eV": {"r²SCAN+rVV10": 1.72, "HSE06-D3(BJ)": 3.25}, "dipole_e_Å": 0.83}, {"state": "the path's start", "is": "a minimum", "energy_eV": -1.32, "lengths_Å": {"H109–O130": 1.49, "Fe113–O105": 2.11, "O105–H109": 1.03, "Fe113–O130": 3.52, "Fe113–O134": 1.94}, "stiff_vibrations_per_cm": [1395, 1543, 2589], "bonded_neighbours_Å": {"O105": "H109 1.03, Si81 1.64, Fe113 2.11", "H109": "O105 1.03", "Fe113": "O134 1.94, O144 1.95, O116 2.00, O120 2.04, O148 2.05, O105 2.11", "O130": "C129 1.27", "O134": "C132 1.28, Fe113 1.94"}, "bader_charges_e": {"O105": -1.5, "H109": 0.68, "Fe113": 1.92, "O130": -1.25, "O134": -1.21, "sum over the atoms from the gas": 0.07}, "moments_muB": {"cell": 5.0, "Fe113": 4.08, "O134": 0.15, "O144": 0.15, "O116": 0.13}, "gap_eV": {"r²SCAN+rVV10": 1.74, "HSE06-D3(BJ)": 3.12}, "dipole_e_Å": 0.94}, {"state": "the path's end", "is": "a minimum", "energy_eV": -1.26, "lengths_Å": {"H109–O130": 1.0, "Fe113–O105": 1.88, "O105–H109": 2.12, "Fe113–O130": 3.51, "Fe113–O134": 2.13}, "stiff_vibrations_per_cm": [1333, 1445, 1530, 3090], "bonded_neighbours_Å": {"O105": "Si81 1.60, Fe113 1.88", "H109": "O130 1.00", "Fe113": "O105 1.88, O144 1.96, O148 2.01, O116 2.04, O120 2.05, O134 2.13", "O130": "H109 1.00, C129 1.32", "O134": "C132 1.27, Fe113 2.13"}, "bader_charges_e": {"O105": -1.48, "H109": 0.66, "Fe113": 1.92, "O130": -1.2, "O134": -1.23}, "moments_muB": {"cell": 5.0, "Fe113": 4.1, "O105": 0.19, "O144": 0.15, "O148": 0.13}, "gap_eV": {"r²SCAN+rVV10": 1.79, "HSE06-D3(BJ)": 3.26}, "dipole_e_Å": 1.26}, {"state": "the surface after the step", "is": "a minimum", "lengths_Å": {"Fe113–O105": 1.85}, "bonded_neighbours_Å": {"O105": "Si81 1.61, Fe113 1.85", "Fe113": "O105 1.85, O116 1.95, O144 1.96, O148 1.98, O120 2.02"}, "bader_charges_e": {"O105": -1.46, "Fe113": 1.88}, "moments_muB": {"cell": 5.0, "Fe113": 4.07, "O105": 0.22, "O144": 0.15, "O116": 0.14}, "gap_eV": {"r²SCAN+rVV10": 1.89, "HSE06-D3(BJ)": 3.42}, "band_edges_from_the_vacuum_eV": {"r²SCAN+rVV10": {"highest_filled": -5.5, "lowest_empty": -3.61}, "HSE06-D3(BJ)": {"highest_filled": -6.27, "lowest_empty": -2.85}}, "dipole_e_Å": 1.0}, {"state": "the leaving gas", "is": "a molecule of C₅H₈O₂", "lengths_Å": {"H109–O130": 1.04}, "stiff_vibrations_per_cm": [1331, 1547, 1638, 2486], "bonded_neighbours_Å": {"H109": "O130 1.04", "O130": "H109 1.04, C129 1.31", "O134": "C132 1.25"}, "bader_charges_e": {"H109": 0.65, "O130": -1.2, "O134": -1.2}, "homo_lumo_gap_eV": {"r²SCAN+rVV10": 4.02, "HSE06-D3(BJ)": 4.89}}]}, "structures": {"about": "Positions in Å of the reacting groups and the atoms that hold them, with the vacuum along +z. The slab is periodic in its plane, so two bonded atoms may be printed a cell apart. The minima and saddles are r²SCAN+rVV10's.", "the path's start": "Si81 5.10 12.36 12.83; O105 4.80 11.89 14.37; H109 4.49 10.95 14.64; Fe113 4.46 12.93 16.17; C114 2.99 14.88 19.68; C115 2.95 14.01 18.45; O116 4.09 13.67 17.99; C117 1.72 13.62 17.91; C118 1.55 12.78 16.80; C119 0.17 12.34 16.44; O120 2.51 12.34 16.07; H121 3.51 15.80 19.43; H122 3.58 14.38 20.45; H123 2.00 15.10 20.06; H124 0.83 13.95 18.42; H125 0.12 11.25 16.43; H126 -0.05 12.65 15.41; H127 -0.58 12.74 17.12; C128 2.31 8.03 15.72; C129 3.27 9.14 16.01; O130 3.83 9.67 15.00; C131 3.50 9.50 17.35; C132 4.40 10.47 17.78; C133 4.72 10.62 19.24; O134 5.02 11.26 16.99; H135 2.80 7.27 15.10; H136 1.91 7.56 16.61; H137 1.49 8.43 15.12; H138 3.01 8.91 18.11; H139 4.12 9.97 19.87; H140 4.58 11.66 19.52; H141 5.78 10.40 19.38; C142 7.94 15.35 16.13; C143 6.48 15.01 16.10; O144 6.20 13.77 16.02; C145 5.51 16.02 16.14; C146 4.17 15.82 15.84; C147 3.22 16.98 15.93; O148 3.67 14.69 15.49; H149 8.11 16.41 16.29; H150 8.39 15.05 15.18; H151 8.43 14.76 16.91; H152 5.85 17.04 16.29; H153 3.69 17.86 16.36; H154 2.85 17.23 14.93; H155 2.35 16.68 16.52", "the path's end": "Si81 5.10 12.35 12.88; O105 4.75 11.83 14.34; H109 4.12 10.16 15.50; Fe113 4.47 12.74 15.97; C114 3.28 14.56 19.68; C115 3.13 13.76 18.42; O116 4.21 13.35 17.90; C117 1.85 13.50 17.92; C118 1.57 12.73 16.79; C119 0.15 12.42 16.44; O120 2.48 12.25 16.02; H121 3.88 15.45 19.46; H122 3.85 13.98 20.42; H123 2.33 14.86 20.12; H124 1.00 13.88 18.48; H125 0.01 11.33 16.45; H126 -0.04 12.73 15.41; H127 -0.55 12.89 17.12; C128 1.84 7.93 15.87; C129 2.88 8.93 16.23; O130 3.47 9.46 15.19; C131 3.21 9.28 17.52; C132 4.24 10.21 17.80; C133 4.68 10.46 19.20; O134 4.83 10.83 16.86; H135 2.28 7.15 15.25; H136 1.38 7.49 16.75; H137 1.08 8.42 15.26; H138 2.71 8.79 18.34; H139 4.00 10.06 19.93; H140 4.82 11.54 19.34; H141 5.66 10.00 19.33; C142 8.11 14.92 16.28; C143 6.64 14.67 16.18; O144 6.29 13.45 16.08; C145 5.74 15.74 16.17; C146 4.40 15.66 15.83; C147 3.54 16.88 15.88; O148 3.81 14.57 15.46; H149 8.34 15.96 16.49; H150 8.58 14.64 15.33; H151 8.55 14.27 17.04; H152 6.15 16.73 16.33; H153 4.10 17.75 16.24; H154 3.14 17.09 14.89; H155 2.69 16.69 16.54"}, "notes_on_the_results": {"doubts": ["The path starts where Fe113–O130 parted already. No path up to there was converged, so a higher saddle may come first."]}, "run_times": ["search for the step's paths with the learned potential PET-MAD and D3(BJ) (155 atoms): 11,470 s on 16 vCPUs (AMD EPYC).", "first guesses at the step's saddles with the learned potential PET-MAD and D3(BJ) (155 atoms): 763 s on 16 vCPUs (AMD EPYC).", "searches for saddles and their ends with a learned potential, and not DFT, 3 runs (155 atoms): 62 to 427 s each on one shared H100.", "turning groups about their bonds, with no energies: 2 s on 4 vCPUs (Intel Xeon).", "relaxations with a learned potential, and not DFT, 2 runs (140 to 155 atoms): 44 to 48 s each on one shared H100.", "checks of the proposed structures with the learned potential PET-MAD and D3(BJ), 2 runs (155 atoms): 121 to 636 s each on 8 vCPUs (Intel Xeon).", "r²SCAN+rVV10 relaxation in our DFT code, with the learned potential PET-MAD choosing the steps, 11 runs (112 to 155 atoms): 40 to 1,302 s each on 16 vCPUs (AMD EPYC, Intel Xeon).", "r²SCAN+rVV10 single point in our DFT code, with a search for lower electronic states, 13 runs (112 to 155 atoms): 43 to 904 s each on 16 vCPUs (AMD EPYC, AMD EPYC 9755, Intel Xeon, Intel Xeon 6975P-C).", "r²SCAN+rVV10 relaxation of a molecule in our DFT code, with the learned potential PET-MAD choosing the steps (43 atoms): 863 s on 16 vCPUs (Intel Xeon).", "r²SCAN+rVV10 single point of a molecule in our DFT code, with a search for lower electronic states (43 atoms): 142 s on 16 vCPUs (Intel Xeon 6975P-C).", "r²SCAN+rVV10 search for saddles and their ends in our DFT code, with the learned potential PET-MAD choosing the steps (155 atoms): 9,574 s on 16 vCPUs (Intel Xeon).", "search for the lowest product with the learned potential PET-MAD and D3(BJ) (155 atoms): 1,369 s on 16 vCPUs (AMD EPYC).", "r²SCAN+rVV10 relaxation of a molecule in our DFT code, with the learned potential PET-MAD choosing the steps, 2 runs (15 atoms): 30 to 68 s each on 8 vCPUs (AMD EPYC, Intel Xeon).", "r²SCAN+rVV10 single point of a molecule in our DFT code, with a search for lower electronic states, 2 runs (15 atoms): 29 to 284 s each on 8 vCPUs (AMD EPYC, Intel Xeon).", "rev-vdW-DF2 single point in our DFT code, with a search for lower electronic states, 2 runs (112 to 140 atoms): 34 to 176 s each on 16 vCPUs (AMD EPYC, Intel Xeon).", "RPBE single point in our DFT code, with a search for lower electronic states, 2 runs (112 to 140 atoms): 29 to 225 s each on 16 vCPUs (AMD EPYC, Intel Xeon).", "HSE06-D3(BJ) single point in our DFT code, with a search for lower electronic states (140 atoms): 19 s on one H100.", "ωB97M-V single point in our DFT code, with a search for lower electronic states (140 atoms): 1,605 s on 16 vCPUs (Intel Xeon 6975P-C).", "rev-vdW-DF2 single point of a molecule in our DFT code, with a search for lower electronic states (43 atoms): 164 s on 16 vCPUs (Intel Xeon).", "RPBE single point of a molecule in our DFT code, with a search for lower electronic states (43 atoms): 127 s on 16 vCPUs (Intel Xeon).", "HSE06-D3(BJ) single point of a molecule in our DFT code, with a search for lower electronic states (43 atoms): 304 s on 16 vCPUs (Intel Xeon 6975P-C).", "ωB97M-V single point of a molecule in our DFT code, with a search for lower electronic states (43 atoms): 1,255 s on 16 vCPUs (Intel Xeon).", "rev-vdW-DF2 single point of a molecule in our DFT code, with a search for lower electronic states (15 atoms): 44 s on 8 vCPUs (Intel Xeon).", "RPBE single point of a molecule in our DFT code, with a search for lower electronic states (15 atoms): 23 s on 8 vCPUs (Intel Xeon).", "HSE06-D3(BJ) single point of a molecule in our DFT code, with a search for lower electronic states (15 atoms): 56 s on 8 vCPUs (Intel Xeon).", "ωB97M-V single point of a molecule in our DFT code, with a search for lower electronic states (15 atoms): 152 s on 8 vCPUs (Intel Xeon).", "HSE06-D3(BJ) single point in our DFT code, with a search for lower electronic states (112 atoms): 18 s on one H200.", "ωB97M-V single point in our DFT code, with a search for lower electronic states (112 atoms): 29 s on one H200.", "rev-vdW-DF2 single points on 4 structures in our DFT code, with a search for lower electronic states (155 atoms): 490 s on 16 vCPUs (AMD EPYC).", "RPBE single points on 4 structures in our DFT code, with a search for lower electronic states (155 atoms): 468 s on 16 vCPUs (Intel Xeon).", "HSE06-D3(BJ) single points on 4 structures in our DFT code, with a search for lower electronic states (155 atoms): 82 s on one H100.", "ωB97M-V single points on 4 structures in our DFT code, with a search for lower electronic states (155 atoms): 273 s on one H100.", "r²SCAN+rVV10 force constants by finite differences in our DFT code, 6 runs (43 to 155 atoms): 117 to 3,341 s each on 16 vCPUs (AMD EPYC, Intel Xeon, Intel Xeon 6975P-C, Intel Xeon Platinum 8488C).", "r²SCAN+rVV10 force constants by finite differences in our DFT code (15 atoms): 127 s on 8 vCPUs (AMD EPYC)."]}